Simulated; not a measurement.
{"material": "amorphous SiO₂/largely crystalline HfO₂ with an oxide layer of 75% Nb and 25% B", "family": "dipole layers between amorphous silica and largely crystalline hafnia", "design": {"dopant": "Nb", "codopant": "B", "share": 25}, "added_cations_1e14_per_cm2": {"B": 1.81, "Nb": 5.44}, "method": "Learned potentials made this structure. NEP89 quenched the two films, and PET-MAD relaxed them, and then, with every mass set to 25 u, melted the middle of the stack at 5000 K, held it at 3200 K for 4.5 ps, cooled it to 1400 K in 9 ps and then to 100 K, and relaxed it. r²SCAN at 500 eV (PAW, Γ point, dipole correction) then relaxed it for up to 12 steps, towards 0.12 eV/Å. Atoms tagged 0 stayed where the potentials put them, and those tagged 2 moved as one body. The undoped stacks' and crystalline oxides' values were calculated beforehand in the DFT code, with the same PAW files. A threshold shift is the vacuum step of a blank, which is the same stack with a layer of HfO₂, less this stack's.", "check_against_measurements": "This method missed its check: for six elements, differences between mean shifts were 0.32 V off, where 0.25 was allowed and predicting no change gives 0.44. That supports a large change's direction, and not its size. The other quantities are unchecked. No measured shift was compared for B. No measured shift was compared for Nb.", "limits": "There is no silicon channel, gate metal or fixed charge, and the layer was put at the interface by hand. The potentials have no explicit long-range electrostatics. PET-MAD's energies favour large dipoles more than r²SCAN's do, so it probably exaggerates differences between layers. The slab's free faces can set its gap. The melt's height is fixed by an assumed volume for each oxide, which the added thickness mostly repeats.", "note": "This is one small glass. Its step scatters from glass to glass by 0.6 to 1.2 V, depending on the layer, so only the mean of many is a prediction. A state's shares are as the DFT code divides it among the atoms, and another division would give other shares.", "zero_of_the_shifts": "The blank only adds HfO₂ to HfO₂, which should shift nothing, yet its vacuum step lies 0.26 ± 0.05 V from that of the stack with no layer, for an unknown cause. So the zero of these shifts is unsure by about that much, and those from the blank were mostly more negative than the measured ones. This layer's mean shift is negative from the blank and positive from the stack with no layer, so the calculation doesn't show which way it moves a threshold.", "threshold_shift_of_all_cells_V": {"mean": -0.247, "standard_error": 0.063, "cells": 122, "mean_from_the_stack_with_no_layer": 0.011}, "r2SCAN": {"vacuum_step_hafnia_less_silica_eV": -1.139, "slab_gap_eV": 2.918, "highest_filled_state_shares": {"O": 0.93, "Si": 0.0, "Hf": 0.06, "Nb": 0.01, "B": 0.0}, "lowest_empty_state_shares": {"O": 0.37, "Si": 0.0, "Hf": 0.02, "Nb": 0.61, "B": 0.0}, "threshold_shift_V": -0.323, "largest_force_left_eV_per_angstrom": 0.198, "dopants": {"B": {"effective_coordination_number": 2.95, "oxygen_bond_angstrom": 1.369, "share_of_its_oxygens_on_Si": 0.0, "share_of_its_oxygens_on_Hf": 0.8}, "Nb": {"effective_coordination_number": 4.83, "oxygen_bond_angstrom": 1.916, "share_of_its_oxygens_on_Si": 0.3, "share_of_its_oxygens_on_Hf": 0.39}}, "Si_O_Si_bridges": 44, "oxygens_on_one_Si": 8, "O_O_bonds": 0}, "structure_from_the_learned_potentials": {"cell_angstrom": [10.5, 10.5, 30.0], "elements": "O Si O O O O O O O O O O O Si Si Si O O Si Si O O O O Si Si O Si Si O Si O Si O O O O Si O Si Si O O O Si O O O O O Si O O O O O O O Si O Si O Si O O Si Si Si Si O O O Hf O O Hf Hf O O O O O O O O O O O O Hf O O O Hf O Hf O O O O O O Hf O Hf O O Hf Hf Hf O O Hf O O O Hf Hf O O O O Hf O Hf Hf O Hf O Hf O Hf O O Hf Hf O O O Hf O O O Hf O O O Nb Nb O O Nb O O O Nb O B O B O O O O O O Nb O Nb O", "tags": "01100111000100001100110111110001100100111000001010010110000111100011001111121122222111212221111211212221112211212222112211212122112221122211121211111111111111111111111111", "positions_angstrom": [[9.02, 7.674, 6.268], [10.039, 7.273, 11.38], [6.381, 8.386, 12.276], [6.569, 7.898, 8.878], [5.704, 0.952, 7.919], [0.212, 8.559, 12.1], [8.658, 7.761, 10.64], [2.329, 1.875, 9.876], [7.184, 9.766, 6.33], [5.627, 4.313, 5.702], [6.888, 3.154, 7.586], [0.947, 3.527, 11.811], [9.786, 10.264, 6.227], [10.114, 6.482, 6.606], [3.222, 9.884, 6.548], [6.782, 3.162, 5.958], [9.963, 5.935, 12.32], [0.437, 6.48, 15.559], [4.653, 4.762, 6.967], [9.652, 3.538, 6.242], [5.71, 6.261, 10.627], [2.946, 6.62, 11.146], [3.261, 10.345, 8.1], [5.669, 2.658, 9.97], [6.011, 6.808, 12.133], [1.998, 6.204, 9.915], [1.878, 9.869, 10.393], [3.163, 7.182, 12.642], [9.175, 4.836, 8.864], [6.327, 1.685, 5.468], [5.993, 0.391, 6.395], [7.335, 10.054, 10.343], [1.513, 9.528, 11.943], [0.166, 2.249, 6.101], [3.303, 5.57, 6.543], [2.253, 6.522, 13.767], [5.41, 5.811, 7.933], [2.508, 6.942, 6.96], [2.824, 8.792, 12.592], [5.087, 2.618, 11.486], [7.833, 8.712, 9.573], [2.224, 7.022, 8.552], [3.272, 8.268, 6.467], [9.987, 6.098, 8.198], [8.67, 9.215, 6.758], [1.891, 0.118, 5.926], [0.556, 6.772, 10.274], [4.352, 3.371, 7.804], [6.133, 3.465, 12.342], [10.084, 5.055, 5.796], [0.534, 0.724, 6.63], [9.658, 4.28, 10.265], [1.067, 7.062, 6.248], [2.786, 10.07, 16.614], [7.171, 5.874, 12.738], [8.748, 9.251, 8.38], [8.274, 3.358, 5.386], [9.363, 3.619, 7.825], [5.638, 2.512, 8.392], [3.599, 3.258, 11.592], [7.282, 4.288, 13.111], [4.669, 6.762, 13.026], [10.002, 4.357, 11.834], [4.597, 10.316, 5.828], [0.81, 0.624, 8.26], [6.348, 6.304, 9.133], [2.203, 3.272, 10.738], [2.031, 6.263, 15.347], [2.168, 0.381, 9.149], [7.698, 5.417, 9.128], [8.761, 3.727, 12.685], [2.134, 4.584, 9.745], [6.016, 10.264, 17.119], [9.131, 3.237, 19.106], [7.456, 5.984, 20.782], [2.089, 0.69, 24.181], [2.062, 9.868, 20.529], [0.334, 8.822, 20.897], [3.838, 7.088, 24.613], [3.838, 9.895, 24.554], [7.337, 9.897, 24.561], [7.34, 1.839, 24.612], [3.839, 4.646, 24.559], [10.118, 8.388, 17.042], [7.144, 8.692, 20.908], [5.57, 8.696, 18.447], [9.079, 4.692, 22.605], [5.205, 5.872, 16.674], [9.088, 7.414, 22.797], [9.088, 0.692, 24.183], [5.587, 9.94, 22.6], [0.453, 5.145, 17.785], [8.386, 9.083, 18.772], [5.485, 9.996, 20.47], [9.807, 0.528, 18.533], [2.089, 5.94, 24.186], [6.888, 4.199, 14.665], [7.071, 3.835, 17.533], [9.078, 9.941, 22.599], [0.373, 5.963, 20.792], [7.336, 4.648, 24.567], [5.588, 4.692, 22.604], [5.59, 0.691, 24.185], [2.27, 0.678, 18.708], [5.753, 4.762, 20.544], [7.418, 0.734, 20.347], [3.838, 1.836, 24.611], [0.339, 3.277, 23.085], [0.393, 2.201, 19.18], [1.946, 4.876, 20.481], [2.086, 4.688, 22.603], [7.707, 6.767, 17.044], [3.84, 8.526, 23.082], [2.089, 2.162, 22.794], [5.589, 7.413, 22.8], [2.086, 9.937, 22.598], [4.016, 7.087, 18.045], [9.234, 4.911, 20.5], [0.336, 9.896, 24.551], [0.34, 7.088, 24.611], [3.799, 0.812, 20.907], [2.915, 7.105, 16.372], [0.339, 8.525, 23.081], [10.185, 0.216, 15.55], [7.339, 3.282, 23.088], [9.198, 10.09, 20.398], [7.34, 7.09, 24.614], [3.839, 3.277, 23.085], [0.336, 3.45, 20.929], [7.307, 2.317, 19.032], [0.34, 1.837, 24.61], [9.087, 5.942, 24.188], [5.591, 2.164, 22.799], [3.891, 8.783, 20.958], [7.298, 7.374, 19.281], [5.59, 5.941, 24.189], [9.089, 2.165, 22.797], [0.338, 4.646, 24.556], [5.2, 0.756, 18.755], [3.799, 2.19, 19.527], [3.843, 3.748, 20.998], [2.089, 7.411, 22.796], [7.528, 1.018, 17.439], [7.338, 8.531, 23.085], [9.114, 6.403, 19.0], [2.124, 4.625, 15.604], [4.773, 0.458, 15.728], [9.696, 6.506, 17.131], [6.588, 10.266, 12.069], [0.199, 2.886, 14.428], [5.584, 6.248, 19.195], [9.083, 9.956, 17.047], [1.104, 0.362, 12.798], [5.147, 1.05, 11.942], [2.646, 1.264, 14.993], [6.849, 5.124, 16.342], [7.8, 0.374, 13.108], [2.548, 10.034, 17.945], [0.462, 0.799, 20.654], [3.431, 0.457, 15.771], [2.147, 3.269, 19.121], [2.622, 8.88, 18.651], [2.998, 6.079, 19.331], [7.327, 3.488, 20.918], [0.564, 2.465, 17.044], [9.104, 4.882, 16.054], [0.397, 4.051, 16.169], [7.543, 9.37, 16.16], [0.82, 1.194, 14.491], [5.465, 3.246, 19.202]]}, "structure_after_r2SCAN": {"cell_angstrom": [10.5, 10.5, 30.0], "elements": "O Si O O O O O O O O O O O Si Si Si O O Si Si O O O O Si Si O Si Si O Si O Si O O O O Si O Si Si O O O Si O O O O O Si O O O O O O O Si O Si O Si O O Si Si Si Si O O O Hf O O Hf Hf O O O O O O O O O O O O Hf O O O Hf O Hf O O O O O O Hf O Hf O O Hf Hf Hf O O Hf O O O Hf Hf O O O O Hf O Hf Hf O Hf O Hf O Hf O O Hf Hf O O O Hf O O O Hf O O O Nb Nb O O Nb O O O Nb O B O B O O O O O O Nb O Nb O", "tags": "01100111000100001100110111110001100100111000001010010110000111100011001111121122222111212221111211212221112211212222112211212122112221122211121211111111111111111111111111", "positions_angstrom": [[9.02, 7.674, 6.268], [10.054, 7.254, 11.36], [6.382, 8.308, 12.313], [6.569, 7.898, 8.878], [5.704, 0.952, 7.919], [0.227, 8.54, 12.068], [8.672, 7.731, 10.619], [2.355, 1.871, 9.854], [7.184, 9.766, 6.33], [5.627, 4.313, 5.702], [6.888, 3.154, 7.586], [1.004, 3.551, 11.789], [9.786, 10.264, 6.227], [10.114, 6.482, 6.606], [3.222, 9.884, 6.548], [6.782, 3.162, 5.958], [9.99, 5.92, 12.308], [0.691, 5.684, 15.617], [4.653, 4.762, 6.967], [9.652, 3.538, 6.242], [5.725, 6.234, 10.627], [2.963, 6.419, 11.147], [3.261, 10.345, 8.1], [5.685, 2.638, 9.96], [6.046, 6.731, 12.144], [2.004, 6.144, 9.886], [1.927, 9.897, 10.447], [3.194, 6.963, 12.645], [9.175, 4.836, 8.864], [6.327, 1.685, 5.468], [5.993, 0.391, 6.395], [7.328, 10.015, 10.395], [1.59, 9.43, 11.982], [0.166, 2.249, 6.101], [3.303, 5.57, 6.543], [2.34, 6.243, 13.794], [5.41, 5.811, 7.933], [2.508, 6.942, 6.96], [2.846, 8.558, 12.573], [5.1, 2.584, 11.469], [7.836, 8.707, 9.582], [2.224, 7.022, 8.552], [3.272, 8.268, 6.467], [9.987, 6.098, 8.198], [8.67, 9.215, 6.758], [1.891, 0.118, 5.926], [0.583, 6.742, 10.269], [4.352, 3.371, 7.804], [6.176, 3.426, 12.29], [10.084, 5.055, 5.796], [0.534, 0.724, 6.63], [9.682, 4.278, 10.25], [1.067, 7.062, 6.248], [3.827, 9.362, 16.8], [7.225, 5.798, 12.72], [8.748, 9.251, 8.38], [8.274, 3.358, 5.386], [9.363, 3.619, 7.825], [5.638, 2.512, 8.392], [3.632, 3.271, 11.55], [7.356, 4.205, 13.039], [4.71, 6.593, 13.035], [10.055, 4.347, 11.809], [4.597, 10.316, 5.828], [0.81, 0.624, 8.26], [6.348, 6.304, 9.133], [2.235, 3.268, 10.703], [2.3, 5.702, 15.32], [2.168, 0.381, 9.149], [7.698, 5.417, 9.128], [8.842, 3.666, 12.646], [2.115, 4.532, 9.65], [6.162, 9.577, 17.031], [9.366, 2.512, 19.027], [7.738, 5.227, 20.768], [2.369, -0.06, 24.159], [2.345, 9.17, 20.503], [0.629, 8.126, 20.875], [4.118, 6.339, 24.591], [4.118, 9.146, 24.531], [7.617, 9.148, 24.539], [7.62, 1.089, 24.59], [4.118, 3.896, 24.536], [10.293, 7.638, 16.928], [7.405, 7.972, 20.919], [5.847, 8.04, 18.514], [9.358, 3.943, 22.583], [5.394, 5.114, 16.829], [9.367, 6.664, 22.775], [9.367, -0.058, 24.161], [5.867, 9.191, 22.578], [0.689, 4.365, 17.823], [8.719, 8.344, 18.802], [5.771, 9.278, 20.431], [10.076, -0.17, 18.443], [2.368, 5.191, 24.164], [7.034, 3.995, 14.59], [7.288, 2.917, 17.311], [9.357, 9.192, 22.577], [0.645, 5.205, 20.836], [7.616, 3.899, 24.545], [5.867, 3.943, 22.582], [5.869, -0.059, 24.163], [2.627, -0.013, 18.585], [6.025, 4.044, 20.549], [7.719, 0.003, 20.308], [4.118, 1.087, 24.589], [0.619, 2.527, 23.063], [0.651, 1.517, 19.028], [2.209, 4.125, 20.467], [2.366, 3.938, 22.581], [7.901, 6.018, 17.211], [4.12, 7.776, 23.06], [2.369, 1.412, 22.772], [5.868, 6.664, 22.778], [2.366, 9.187, 22.576], [4.266, 6.408, 18.108], [9.515, 4.162, 20.492], [0.616, 9.146, 24.529], [0.619, 6.339, 24.589], [4.066, 0.1, 20.846], [3.18, 6.488, 16.385], [0.619, 7.776, 23.059], [10.277, -0.417, 15.57], [7.618, 2.532, 23.066], [9.519, 9.411, 20.364], [7.62, 6.34, 24.592], [4.119, 2.528, 23.063], [0.602, 2.7, 20.857], [7.532, 1.584, 18.978], [0.62, 1.087, 24.588], [9.367, 5.193, 24.166], [5.871, 1.414, 22.777], [4.167, 8.063, 20.934], [7.553, 6.674, 19.333], [5.869, 5.192, 24.167], [9.368, 1.416, 22.775], [0.617, 3.897, 24.534], [5.543, 0.125, 18.738], [4.086, 1.501, 19.48], [4.112, 3.013, 20.971], [2.368, 6.661, 22.774], [7.763, 0.21, 17.42], [7.618, 7.781, 23.063], [9.429, 5.742, 19.073], [2.448, 4.052, 15.446], [5.257, -0.038, 15.416], [9.91, 5.792, 17.224], [6.545, 10.206, 12.114], [0.356, 2.399, 14.432], [5.798, 5.606, 19.313], [9.227, 9.222, 17.036], [1.311, 0.132, 13.045], [5.126, 1.024, 11.929], [2.865, 0.467, 15.291], [7.042, 4.436, 16.409], [7.768, 0.31, 13.13], [3.062, 9.344, 17.957], [0.777, 0.107, 20.528], [3.96, -0.17, 15.748], [2.427, 2.551, 19.063], [2.917, 8.18, 18.63], [3.198, 5.371, 19.309], [7.598, 2.738, 20.887], [0.935, 1.781, 16.832], [9.331, 4.258, 16.089], [0.698, 3.526, 16.061], [7.668, 8.555, 16.212], [1.012, 0.732, 14.834], [5.742, 2.606, 19.153]]}, "run_times": ["melt and quench of 2 cells with the learned potential PET-MAD, 64 runs (170 atoms): 2,084 to 5,626 s each on 4 vCPUs (AMD EPYC, Intel Xeon).", "r²SCAN relaxation, 126 runs (170 atoms): 123 to 1,141 s each on 16 vCPUs (AMD EPYC, Intel Xeon).", "HSE06 single point, 4 runs (170 atoms): 560 to 1,243 s each on 16 vCPUs (Intel Xeon)."]}